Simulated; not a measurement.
{"formula": "CaCuP2O7", "space_group": "P-1", "property": "orbital make-up of the electronic states", "method": {"name": "r²SCAN+U (U = 3 eV on Cu), with Löwdin's projections of the states", "program": "our DFT code", "known_error": "In our tests on eleven compounds of Cr to Ni, VASP's U, which acts on other orbitals than our DFT code's, gave the d states 1 to 9 points more of the valence edge, in one made the lowest empty state another band's, and moved the d states' centre up by up to 0.4 eV and the anion's p down by up to 0.6 in the five where those were compared, while another choice of orbitals often changes a share by 10 to 60% of itself."}, "notes": ["Our DFT code projects the states on free atoms' orbitals, made orthogonal by Löwdin's method, and our own script averages over energy, so counts and shares are approximate.", "A shell's centre is the mean energy of the middle 80% of its filled states, over all its element's atoms, and its marks are the means around their 10% and 90% points. Its count includes its share of the bonds, so a formally empty shell has one too.", "What a shell has below the lowest energy that is counted, as in the 2s bands of N, O and F, is left out, so its count can be short.", "Energies are from the valence-band top, and states are counted down to −12 eV. A shell may have gaps between its marks, so its centre is a mean and needn't be a level. Weight in a distant band can pull a mark far out, and the centre too.", "The U lowers the filled states of the shell that it acts on and raises the empty ones, so these figures depend on its size.", "The shares of the highest filled and the lowest empty state are means over any states that are degenerate with them. Those within 0.3 eV can differ, since a flatter band nearby can outweigh that state.", "The rest of the states lies in shells that aren't named, such as most elements' outer s, or in no orbital, as between the atoms. Most metals' empty p shells aren't projected on, so their neighbours' counts and shares take in part of that weight.", "The empty d shell of Ca is projected on for the shares, and not for the counts.", "The d shell of Ca is wide enough to take in part of the neighbours' states, so its weight in the filled states can be too high.", "The remaining notes are on the crystal's structure and ground state.", "In our tests on ten oxides and oxychlorides of divalent Cu, the gap in r²SCAN with a U missed measured ones by 0.4 eV on average, and was from 1.0 too narrow to 0.4 too wide.", "r²SCAN+U can choose the wrong magnetic order, or give one to a crystal that really has none."], "caution": "The crystal's structure or ground state is in some doubt; see the notes after the results.", "structure": {"cell": {"a": 6.174, "b": 6.383, "c": 7.004, "alpha": 82.26, "beta": 89.17, "gamma": 68.22}, "sites": [["Ca", "2i", 0.2171, 0.2658, 0.3758], ["Cu", "2i", 0.2302, 0.8876, 0.8354], ["P", "2i", 0.2567, 0.7777, 0.3718], ["P", "2i", 0.3376, 0.3496, 0.8805], ["O", "2i", 0.1002, -0.0119, 0.2365], ["O", "2i", 0.1381, 0.6234, 0.4603], ["O", "2i", 0.1655, 0.594, 0.8732], ["O", "2i", 0.2481, 0.1974, 0.7844], ["O", "2i", 0.3747, 0.8612, 0.5173], ["O", "2i", 0.4489, 0.6239, 0.2428], ["O", "2i", 0.4405, 0.2452, 0.0849]], "relaxed_in": "r²SCAN+U (U = 3 eV on Cu)", "starting_structure": "a calculated one from the Materials Project"}, "values": {"filled_shells": {"Cu 3d": {"electrons_per_atom": 9.2, "centre_eV": -3.09, "lower_mark_eV": -5.3, "upper_mark_eV": -1.2}, "P 3p": {"electrons_per_atom": 1.1, "centre_eV": -5.31, "lower_mark_eV": -9.0, "upper_mark_eV": -2.3}, "O 2p": {"electrons_per_atom": 5.1, "centre_eV": -2.93, "lower_mark_eV": -6.6, "upper_mark_eV": -0.6}}, "shares_within_0.3_eV_of_the_valence_band_top_percent": {"O 2p": 90, "Cu 3d": 7, "Ca 3d": 1, "the rest": 2}, "shares_within_0.3_eV_of_the_conduction_band_bottom_percent": {"Cu 3d": 71, "O 2p": 21, "P 3p": 1, "the rest": 6}, "shares_of_the_highest_filled_state_percent": {"O 2p": 91, "Cu 3d": 6, "Ca 3d": 1, "the rest": 2}, "shares_of_the_lowest_empty_state_percent": {"Cu 3d": 71, "O 2p": 21, "P 3p": 1, "the rest": 6}}, "ground_state": {"method": "r²SCAN+U", "program": "our DFT code", "energy_above_hull_meV_per_atom": 13, "magnetic_order": "antiferromagnetic"}, "notes_on_the_results": {"notes": ["The remaining notes are on the crystal's structure and ground state.", "The crystal lies 13 meV per atom above another structure of this formula, a measured one (COD 1001428) in space group P2_1/c.", "The electrons with a U may settle in several states, and this is the lowest that a search found in this cell."]}, "run_times": {"this_property": ["Our DFT code, r²SCAN+U single point with density of states, 2 runs (44 atoms, 48 k-points, 360-point k-mesh for the density of states, spin-polarised): 5.2 to 8.5 min each on 16 vCPUs.", "Of these, the runs added for the analysis of the shells (methods run: r²SCAN+U) used 83 vCPU-minutes.", "Of these, the runs added for the analysis of the band edges (methods run: r²SCAN+U) used 2.3 vCPU-hours.", "A calculation may also rest on runs that weren't added for it."]}}